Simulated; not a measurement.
{"formula": "NbO(AsO4)", "space_group": "P4/n", "property": "point defect", "of": {"defect": "Ti on Nb's site"}, "method": {"name": "HSE06 supercell at one k-point, with the atoms held where r²SCAN left them after a search in PBEsol, and corrected for its size", "program": "VASP 6.6.1, with our DFT code for the band gap and the permittivities, and pydefect 0.10.1 for the correction"}, "notes": ["Charges from +3 to −1 were calculated, in a supercell of 84 atoms whose images lie 10.1 Å apart. There, at one mean-value k-point, away from Γ, VASP relaxed 18 defect structures with PBEsol, and then, with r²SCAN, the best at each charge that the defect held. A relaxation stops, often at its first step in the second functional, once it is predicted to gain under 4 meV more in the first or 8 meV in the second, and that gain is counted. One that runs out of steps may have up to 50 meV left. The size correction (after Kumagai and Oba) uses a static permittivity of 7.8 to 16.2 by axis.", "VASP then ran HSE06 on four of the defect's structures and on the perfect cell, with the atoms held. Those are the states that were stable in r²SCAN or might become so, with any other spin that lay lowest in PBEsol but that neither of the two could hold, and the hybrid hasn't tested any other charge. The valence-band top is the perfect cell's highest level, moved by r²SCAN's step from its k-point to the true top, and the gap of 4.8 eV is HSE06's by our DFT code.", "Where Ti has a partly filled d or f shell, its levels are less sure, since its structures and spins come from semilocal functionals, and a hybrid too can misplace such a shell.", "This Ti has no valence electron left to give once the defect's charge is −1, so at +1 the further holes are on the host's atoms. Only the nearest neighbours are listed, so longer bonds may be left out.", "The remaining notes are on the crystal's structure and ground state.", "In a wide-gap oxide of Ti, V, Nb, Ta, Mo or W, the gap in r²SCAN is typically 0 to 15% below the measured edge of absorption, by our tests."], "caution": "Some of these results are doubtful; see the notes after them.", "values": {"host_band_gap_eV": 4.83, "stable_charges": [2, 1, 0, -1], "transition_levels": [{"charges": "+2/+1", "above_valence_band_eV": 1.32, "below_conduction_band_eV": 3.51}, {"charges": "+1/0", "above_valence_band_eV": 1.33, "below_conduction_band_eV": 3.51}, {"charges": "0/-1", "above_valence_band_eV": 1.51, "below_conduction_band_eV": 3.32}]}, "structure": {"origin_choice": 2, "cell": {"a": 6.569, "c": 4.083}, "sites": [["Nb", "2c", 0.25, 0.25, 0.2932], ["As", "2a", 0.25, 0.75, 0], ["O", "2c", 0.25, 0.25, 0.7257], ["O", "8g", 0.0464, 0.6974, 0.7675]], "relaxed_in": "r²SCAN", "starting_structure": "a calculated one, made by putting other elements into a structure from the Materials Project or the Crystallography Open Database and relaxing it with the learned potential PET-OMat"}, "ground_state": {"method": "r²SCAN", "program": "our DFT code", "energy_above_hull_meV_per_atom": 0, "magnetic_order": "none"}, "notes_on_the_results": {"notes": ["As the Fermi level rises through the gap, the defect's charge goes from +2 to +1, then 0, then −1. (+2/+1) lies 1.32 eV above the valence-band top and 3.51 eV below the conduction-band bottom. (+1/0) lies 1.33 eV above the valence-band top and 3.51 eV below the conduction-band bottom. (0/−1) lies 1.51 eV above the valence-band top and 3.32 eV below the conduction-band bottom.", "Counting from the valence-band top, the study from r²SCAN's energies, in the same gap, has (+2/0) at 1.24 eV; (0/−1) at 1.49 eV.", "At a charge of −1, it has 5 O at 1.73 to 1.99 Å, where Nb had 5 O at 1.77 to 1.99 Å. At a charge of 0, with one unpaired electron and 83% of the atoms' spin on one O, it has 6 O at 1.93 to 2.04 Å, where Nb had 5 O at 1.77 to 1.99 Å. At a charge of +1, it has 6 O at 1.85 to 2.22 Å, where Nb had 5 O at 1.77 to 1.99 Å, and lies 0.5 Å off the site, and one O atom has moved 1.6 Å off its site, and two O have formed a bond of 1.47 Å. At a charge of +2, with one unpaired electron and 64% of the atoms' spin on one O, it has 5 O at 1.77 to 2.15 Å, where Nb had 5 O at 1.77 to 1.99 Å (of which 1 O is now 2.26 Å away), and lies 0.7 Å off the site, and one O atom has moved 1.8 Å off its site, and two O have formed a bond of 1.35 Å.", "At a charge of +2, HSE06 leaves a force of 1.5 eV/Å, net of any in the perfect cell, on an atom, so that state might gain up to some tenths of an eV by relaxing.", "The charges +1 and 0 are stable by 0.09 eV at most, which is within this method's error, so they may not all be stable. In such a compound of Nb, HSE06's gap may be too wide as well as too narrow, and the levels' depths err with it."], "on_the_method": {"known_error": "Only two deep acceptors' levels were checked, which were 0.06 and 0.13 eV deeper than measured."}}, "run_times": {"this_property": ["Our DFT code, r²SCAN single point (14 atoms, 48 k-points): 6 s on 4 vCPUs (AMD EPYC).", "Our DFT code, HSE06 single point with band energies (14 atoms, 45 k-points, bands at 2 k-points): 24 s on 16 vCPUs (Intel Xeon).", "Our DFT code, r²SCAN single point with band energies (14 atoms, 128 k-points, bands at 4 k-points): 11 s on 4 vCPUs (Intel Xeon).", "Our DFT code, r²SCAN DFPT Γ-point phonons, permittivity and Born charges with their ground state (14 atoms, 48 k-points, further k-points of its own for the field's response): 87 s on 4 vCPUs (AMD EPYC).", "pydefect, finite-size charge corrections, 22 runs: 2 to 4 s each on 4 vCPUs, summing to 57 s.", "Its runs, timed or not, include those on the perfect crystal, and the semilocal search for the defect's structures."]}}